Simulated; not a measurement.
{"formula": "NiPd4Au2", "space_group": "Cmmm", "property": "band gap", "method": {"name": "HSE06, without phonons or spin–orbit coupling", "program": "dft", "known_error": "In our tests HSE06 gave no result for about one crystal in 500."}, "notes": ["The remaining notes are on the crystal's structure and ground state.", "r²SCAN can give a metal moments that are too large, or that the real one lacks, and can choose the wrong order."], "caution": "The crystal's structure or ground state is in some doubt; see the notes after the results.", "structure": {"cell": {"a": 2.79, "b": 27.7, "c": 2.772}, "sites": [["Ni", "2a", 0, 0, 0], ["Pd", "4i", 0, 0.131, 0], ["Pd", "4j", 0, 0.4404, 0.5], ["Au", "4j", 0, 0.2944, 0.5]], "relaxed_in": "r²SCAN", "starting_structure": "a calculated one from the Alexandria database"}, "values": {"band_gap_eV": null}, "ground_state": {"method": "r²SCAN", "program": "dft", "energy_above_hull_meV_per_atom": 45, "band_gap_eV": 0.0, "band_gap_with_spin_orbit_eV": 0.0, "magnetic_order": "antiferromagnetic", "kind_of_order_is_decided_in_this_method": false}, "notes_on_the_results": {"notes": ["HSE06 gave no result. The run of HSE06 didn't finish.", "The remaining notes are on the crystal's structure and ground state.", "The magnetic order is undecided, since the lowest states are too close to rank with confidence."]}, "run_times": {"this_property": ["HSE06 single point with band energies, unfinished, 2 runs (14 atoms, 90 k-points, bands at 12 k-points, spin-polarised): 5.0 h each on 16 vCPUs (AMD EPYC).", "HSE06 single point (14 atoms, 90 k-points, spin-polarised): 3.1 h on 16 vCPUs (AMD EPYC).", "Together these used 210 vCPU-hours."]}}